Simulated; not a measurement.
{"formula": "Mo3Co3C", "space_group": "Fd-3m", "property": "orbital make-up of the electronic states", "method": {"name": "r²SCAN, with Löwdin's projections of the states", "program": "our DFT code", "known_error": "In our tests on 61 crystals, our DFT code and VASP agreed within 0.05 eV on a centre and 1 point on a share nine times in ten, but another choice of orbitals often changes a share by 10 to 60% of itself, and typically moves a centre by 0.1 eV, or by 0.3 for an early metal's d and 0.7 for a metal's p."}, "notes": ["Our DFT code projects the states on free atoms' orbitals, made orthogonal by Löwdin's method, and our own script averages over energy, so counts and shares are approximate.", "A shell's centre is the mean energy of the middle 80% of its filled states, over all its element's atoms, and its marks are the means around their 10% and 90% points. Its count includes its share of the bonds, so a formally empty shell has one too.", "Energies are from the Fermi level, and states are counted down to −12 eV, or −17 for Mo 4d and C 2p. A shell may have gaps between its marks, so its centre is a mean and needn't be a level. Weight in a distant band can pull a mark far out, and the centre too.", "Densities of states are of both spins, and are converged to about 5%, except beside narrow peaks and in dips. Those at the Fermi level are averaged over about 0.1 eV, so beside a steep edge they take in its tail.", "The rest of the states lies in shells that aren't named, such as most elements' outer s, or in no orbital, as between the atoms. Most metals' empty p shells aren't projected on, so their neighbours' counts and shares take in part of that weight.", "The remaining notes are on the crystal's structure and ground state.", "r²SCAN puts the magnetic metals Cr, Fe and Co too low in energy beside many of their compounds, so one that has been made can seem unstable, most of all where that element is among its competing phases.", "r²SCAN can give a metal moments that are too large, or that the real one lacks, and can choose the wrong order."], "structure": {"origin_choice": 2, "cell": {"a": 11.054}, "sites": [["Mo", "48f", 0.4282, 0.125, 0.125], ["Co", "16c", 0, 0, 0], ["Co", "32e", 0.2047, 0.2047, 0.2047], ["C", "16d", 0.5, 0.5, 0.5]], "relaxed_in": "r²SCAN", "starting_structure": "a calculated one from the Materials Project"}, "values": {"filled_shells": {"Mo 4d": {"electrons_per_atom": 5.2, "centre_eV": -2.96, "lower_mark_eV": -6.3, "upper_mark_eV": -0.5}, "Co 3d": {"electrons_per_atom": 7.7, "centre_eV": -2.85, "lower_mark_eV": -4.8, "upper_mark_eV": -0.7}, "C 2p": {"electrons_per_atom": 3.2, "centre_eV": -5.01, "lower_mark_eV": -6.6, "upper_mark_eV": -2.2}}, "states_at_the_fermi_level_per_eV_per_atom": 0.91, "mean_states_per_eV_per_atom_in_ranges_from_the_fermi_level": {"−1.5 to 0 eV": 0.93, "−0.3 to 0 eV": 1.07, "0 to 0.3 eV": 0.74, "0 to 1.5 eV": 0.92}, "shares_at_the_fermi_level_percent": {"Co 3d": 49, "Mo 4d": 42, "C 2p": 3, "the rest": 6}, "states_at_the_fermi_level_per_eV_per_atom_of_its_element": {"Mo 4d": 0.89, "Co 3d": 1.03, "C 2p": 0.17}}, "ground_state": {"method": "r²SCAN", "program": "our DFT code", "energy_above_hull_meV_per_atom": 60, "magnetic_order": "ferromagnetic"}, "notes_on_the_results": {"notes": ["Within 1.5 eV of the Fermi level the density of states, per eV and atom and averaged over about 0.1 eV, is highest (1.15) at −0.15 eV. Within 1.5 eV of the Fermi level it is lowest (0.69) at −1.10 eV."]}, "run_times": {"this_property": ["Our DFT code, r²SCAN single point with density of states (28 atoms, 6×6×6 k-mesh, 11×11×11 k-mesh for the density of states, spin-polarised): 1.8 min on 16 vCPUs (AMD EPYC)."]}}